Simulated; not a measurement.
{"formula": "YB2", "space_group": "P6/mmm", "property": "relaxed structure and ground state", "method": {"name": "PBE", "program": "dft", "in_general": "The crystal is relaxed with density functional theory in a plane-wave PAW code, using PBE, a GGA functional, with spin. DFT starts from a learned potential's guess (PET-MAD or PET-OMat) where that lies near the starting structure, and from the starting structure too where the guess goes far. A few collinear magnetic orders are tried wherever a moment survives, and the relaxation keeps the starting symmetry unless such an order lowers it. All this is at 0 K, for perfectly ordered crystals, without zero-point energy, spin–orbit coupling, a Hubbard U or long-range dispersion forces."}, "structure": {"cell": {"a": 3.294, "c": 3.861}, "sites": [["Y", "1a", 0, 0, 0], ["B", "2d", "1/3", "2/3", 0.5]], "relaxed_in": "PBE", "starting_structure": "a measured one from the Crystallography Open Database", "before_relaxation": {"space_group": "P6/mmm", "cell": {"a": 3.304, "c": 3.846}, "sites": [["Y", "1a", 0, 0, 0], ["B", "2d", "1/3", "2/3", 0.5]]}}, "values": {"volume_Å3_per_atom": 12.1, "density_g_per_cm3": 5.06, "formation_energy_eV_per_atom": -0.579, "band_gap_eV": 0.0, "magnetic_order": "none"}, "measured": ["Measured at an unlisted temperature: a = 3.304 Å and c = 3.846 Å (High Temperatures-High Pressures 22, 453, 1990; COD 1510853). The relaxed volume is 0.2% smaller."], "notes_on_the_results": {"notes": ["Relaxed YB₂: space group P6/mmm, 3 atoms in the primitive cell, 12.10 Å³ per atom, 5.06 g/cm³", "Neighbours: Y has 12 B at 2.71 Å and 6 Y at 3.29 Å. B has 3 B at 1.90 Å and 6 Y at 2.71 Å.", "Formation energy: −0.579 eV per atom, from hcp Y (space group P6_3/mmc) and α-rhombohedral B (space group R-3m).", "Magnetism: no moments. No lower state came from starting with parallel spins.", "Band gap (PBE): none, so it is a metal. The density of states at the Fermi level, averaged over about 0.1 eV, is 0.32 per eV per atom."]}, "run_times": {"this_calculation": ["PBE single point, 4 runs (3 atoms): from 2 s (294 k-points, spin-polarised) to 3 s (1,089 k-points, spin-polarised, light settings) on 4 vCPUs (AMD EPYC), summing to 10 s.", "PBE relaxation, 2 runs (3 atoms): 3 s (1,210 k-points, 6 steps) and 7 s (6,800 k-points, 5 steps) on 4 vCPUs (AMD EPYC).", "PBE single point with band energies (3 atoms, 1,440 k-points, bands at 414 k-points): 5 s on 4 vCPUs (Intel Xeon).", "Together these used 1.7 vCPU-minutes."]}}